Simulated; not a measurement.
{"formula": "CuMg4Al9Si9O36", "space_group": "P2", "property": "relaxed structure and formation energy", "method": {"name": "r²SCAN", "program": "dft", "known_error": "On oxides and halides in our tests, it missed measured formation enthalpies by 0.07 eV per atom and volumes by 1% on average. Its competing phases and elements may have used any of our builds. Put on one zero, their energies agreed within 0.13 meV per atom in nine of ten, but about one magnetic run in fifty ended in another state."}, "notes": ["A learned potential took the relaxation's first steps, and DFT finished it. No distortion of lower symmetry was looked for, except any that an order of spins or orbitals brings, so the crystal may be unstable against one.", "The hull is built from a list of measured and predicted phases of these elements, in the same method. Most of those were relaxed by a learned potential and then loosely by DFT, which in a few left the potential's cell as it was.", "In our tests the cohesive energies of 22 transition metals missed by 0.4 eV per atom on average, and a compound carries its elements' errors in proportion.", "A label such as Mg1 counts that element's sites, in the structure's order.", "Our list of phases has no other structure of this formula, so none was compared.", "The relaxed crystal is itself among the listed phases, one from the Materials Project.", "r²SCAN binds monovalent Cu in oxides too weakly against divalent Cu and the metal, by about 0.1 eV for each Cu atom in our test against measurement. So it makes Cu₂O unstable against CuO and Cu, though the real one is stable.", "r²SCAN puts Cu's and Ag's filled d levels too high, so such a compound's gap is typically 0.8 to 1.5 eV too narrow, and can close."], "structure": {"cell": {"a": 9.725, "b": 9.417, "c": 9.75, "beta": 119.55}, "sites": [["Cu", "1a", 0, -0.0159, 0], ["Mg", "2e", 0.3398, 0.7351, 0.6769], ["Mg", "2e", 0.3415, 0.2375, 0.6793], ["Al", "1b", 0, 0.2357, 0.5], ["Al", "1b", 0, 0.7375, 0.5], ["Al", "1c", 0.5, 0.2387, 0], ["Al", "1d", 0.5, 0.2413, 0.5], ["Al", "1d", 0.5, 0.7332, 0.5], ["Al", "2e", 0.2576, 0.4868, 0.8923], ["Al", "2e", 0.3541, 0.9868, 0.1014], ["Si", "1c", 0.5, 0.7355, 0], ["Si", "2e", 0.0959, 0.9864, 0.7279], ["Si", "2e", 0.1158, 0.4883, 0.3866], ["Si", "2e", 0.2743, 0.9856, 0.392], ["Si", "2e", 0.3728, 0.4872, 0.2681], ["O", "2e", 0.0598, 0.4968, 0.7551], ["O", "2e", 0.0931, 0.9838, 0.3504], ["O", "2e", 0.1371, 0.1272, 0.6579], ["O", "2e", 0.1389, 0.8449, 0.6594], ["O", "2e", 0.1425, 0.3437, 0.4909], ["O", "2e", 0.147, 0.629, 0.4988], ["O", "2e", 0.1678, 0.9865, 0.9191], ["O", "2e", 0.2466, 0.4893, 0.3311], ["O", "2e", 0.2824, 0.9781, 0.2326], ["O", "2e", 0.2915, 0.4879, 0.0831], ["O", "2e", 0.3469, 0.3421, 0.8592], ["O", "2e", 0.3532, 0.1288, 0.4934], ["O", "2e", 0.354, 0.6404, 0.8721], ["O", "2e", 0.3576, 0.8469, 0.502], ["O", "2e", 0.4673, 0.834, 0.1182], ["O", "2e", 0.4765, 0.1297, 0.1331], ["O", "2e", 0.4838, 0.3471, 0.3462], ["O", "2e", 0.4842, 0.6281, 0.3453]], "relaxed_in": "r²SCAN", "before_relaxation": {"source": "a calculated one from the Materials Project", "space_group": "P2", "cell": {"a": 9.832, "b": 9.48, "c": 9.884, "beta": 119.62}, "sites": [["Cu", "1a", 0, 0, 0], ["Mg", "2e", 0.338, 0.7342, 0.6756], ["Mg", "2e", 0.3391, 0.2384, 0.6783], ["Al", "1b", 0, 0.2375, 0.5], ["Al", "1b", 0, 0.737, 0.5], ["Al", "1c", 0.5, 0.2389, 0], ["Al", "1d", 0.5, 0.24, 0.5], ["Al", "1d", 0.5, 0.7331, 0.5], ["Al", "2e", 0.2572, 0.4865, 0.8952], ["Al", "2e", 0.3589, 0.9882, 0.1009], ["Si", "1c", 0.5, 0.7352, 0], ["Si", "2e", 0.0999, 0.988, 0.727], ["Si", "2e", 0.1148, 0.4886, 0.3835], ["Si", "2e", 0.2691, 0.9865, 0.3828], ["Si", "2e", 0.3746, 0.4868, 0.2702], ["O", "2e", 0.0591, 0.4971, 0.7604], ["O", "2e", 0.0875, 0.9864, 0.3408], ["O", "2e", 0.1374, 0.1276, 0.6525], ["O", "2e", 0.1385, 0.8448, 0.6569], ["O", "2e", 0.1409, 0.3443, 0.4882], ["O", "2e", 0.1454, 0.6284, 0.497], ["O", "2e", 0.1819, 0.9921, 0.9164], ["O", "2e", 0.2489, 0.4894, 0.3329], ["O", "2e", 0.2727, 0.9832, 0.2206], ["O", "2e", 0.2942, 0.4865, 0.0859], ["O", "2e", 0.3449, 0.3416, 0.8604], ["O", "2e", 0.35, 0.1284, 0.4868], ["O", "2e", 0.3525, 0.6407, 0.8732], ["O", "2e", 0.3515, 0.8457, 0.4904], ["O", "2e", 0.471, 0.8333, 0.1211], ["O", "2e", 0.4844, 0.1294, 0.1375], ["O", "2e", 0.4859, 0.3465, 0.3481], ["O", "2e", 0.4865, 0.6281, 0.3468]]}}, "values": {"formation_energy_eV_per_atom": -3.052, "energy_above_hull_meV_per_atom": 36, "cohesive_energy_eV_per_atom": 6.23, "band_gap_eV": 2.61, "gap_is_direct": true, "least_direct_gap_eV": 2.61, "density_g_per_cm3": 2.63, "volume_Å3_per_atom": 13.17, "magnetic_order": "none", "dimensions_of_bonding": 3, "is_polar": true, "nearest_neighbours_Å": {"Si–O": 1.57, "Al–O": 1.72, "Mg–O": 1.99, "Cu–O": 2.13}, "neighbours": {"Cu": "4 O (2 at 2.13 and 2 at 2.56 Å, the nearest two 179° apart) [CuO₄, flat, with angles of 69, 111, 177 and 179°]", "Mg1 and Mg2": "6 O at 1.99 to 2.16 Å [MgO₆ octahedron, angles 72 to 102°]", "Al1, Al2, Al5 and Al7": "4 O at 1.72 to 1.81 Å [AlO₄, with angles of 94 to 128°]", "Al3, Al4 and Al6": "4 O at 1.72 to 1.79 Å [AlO₄ tetrahedron, angles 96 to 126°]", "Si1, Si2, Si3, Si4 and Si5": "4 O at 1.57 to 1.65 Å [SiO₄ tetrahedron, angles 100 to 117°]", "O1 and O10": "1 Si at 1.57 to 1.58 Å and 1 Al at 1.72 Å (Si–O–Al 164 to 171°)", "O2 and O8": "2 Si at 1.60 to 1.62 Å (168 to 178° apart)", "O3, O4, O5, O6, O12, O13, O14, O15, O17 and O18": "1 Si at 1.62 to 1.65 Å, 1 Al at 1.74 to 1.79 Å (Si–O–Al 126 to 137°) and 1 Mg at 2.04 to 2.16 Å", "O7": "1 Si at 1.64 Å, 1 Al at 1.81 Å (Si–O–Al 141°) and 1 Cu at 2.13 Å", "O9": "1 Si at 1.60 Å, 1 Al at 1.74 Å (Si–O–Al 161°) and 1 Cu at 2.56 Å", "O11 and O16": "2 Al at 1.72 to 1.76 Å (127 to 131° apart) and 1 Mg at 1.99 to 2.08 Å"}, "shortest_distances_of_other_pairs_Å": {"Mg–Al": 2.72, "Mg–Si": 2.74, "Al–Si": 3.04, "Cu–Al": 3.08, "Al–Al": 3.11, "Si–Si": 3.19, "Cu–Si": 3.22}, "lowest_mixture_of_other_formulas": [{"formula": "Mg2Al4Si5O18", "space_group": "Cccm", "share_of_atoms": 0.491, "formation_energy_eV_per_atom": -3.141, "structure_is_from": "the Materials Project"}, {"formula": "Al2SiO5", "space_group": "P-1", "share_of_atoms": 0.271, "formation_energy_eV_per_atom": -3.207, "structure_is_from": "the Materials Project"}, {"formula": "MgSiO3", "space_group": "P2_1/c", "share_of_atoms": 0.17, "formation_energy_eV_per_atom": -3.069, "structure_is_from": "the Materials Project"}, {"formula": "CuAlO2", "space_group": "P6_3/mmc", "share_of_atoms": 0.068, "formation_energy_eV_per_atom": -2.288, "structure_is_from": "the Materials Project"}], "energy_above_that_mixture_meV_per_atom": 36}, "notes_on_the_results": {"notes": ["Through its 4 O, Cu shares edges with 2 Al, and corners with 4 Si. Through its 6 O, Mg1 shares edges with 2 Al and 1 Si, and corners with 2 Al and 4 Si. Through its 6 O, Mg2 shares edges with 3 Al, and corners with 2 Al and 4 Si. Through its 4 O, each Al shares edges with 0 to 1 Cu and 0 to 2 Mg, and corners with 0 to 2 Mg, 0 to 4 Al (Al–O–Al 127 to 131°) and 0 to 4 Si. Through its 4 O, Si1 shares edges with 2 Mg, and corners with 4 Al. Through their 4 O, Si2 and Si4 each share corners with 1 Cu, 2 Mg, 3 Al and 1 Si (Si–O–Si 168°). Through their 4 O, Si3 and Si5 each share corners with 2 Mg, 3 Al and 1 Si (Si–O–Si 178°).", "The formation energy is relative to fcc Cu, hcp Mg, fcc Al, diamond Si and O₂ molecules.", "No moments survive from a start with parallel spins.", "The band gap is direct, at Γ. The valence bands are as high at the zone-boundary point k = (0.5, 0.5, −0.5), to within 0.01 eV. Here k is in the reciprocal axes of the conventional cell."]}, "run_times": {"relaxation_and_ground_state": ["The learned potential PET-MAD, first guess at the structure, which DFT may not use (59 atoms): 27 s on 4 vCPUs (Intel Xeon).", "r²SCAN single point, 2 runs (59 atoms): 23 s (16 k-points, spin-polarised) and 39 s (60 k-points) on 16 vCPUs (AMD EPYC).", "r²SCAN relaxation (59 atoms, 16 k-points, 6 steps): 25 s on 16 vCPUs (AMD EPYC).", "r²SCAN single point with band energies, 2 runs (59 atoms, 16 k-points): 33 s (bands at 27 k-points) and 61 s (bands at 60 k-points) on 16 vCPUs (AMD EPYC).", "Together these used 50 vCPU-minutes."]}}